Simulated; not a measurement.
{"title": "A matched pair for the selective deposition of Mo: Mo(C₆H₆)₂, with aniline as the inhibitor, on Mo(110) and on SiO₂", "precursor": "Mo(C₆H₆)₂ [bis(benzene)molybdenum]", "inhibitor": "aniline", "co-reactant": "H₂ [hydrogen]", "series": ["Selective deposition: each precursor, after aniline, on two surfaces. The first is bare Mo(110), and the second is amorphous SiO₂ with 4.1 OH per nm²", "Selective deposition: Mo(C₆H₆)₂ [bis(benzene)molybdenum], after each inhibitor, on two surfaces. The first is bare Mo(110), and the second is amorphous SiO₂ with 4.1 OH per nm²"], "method": "Plane-wave PAW DFT, on periodic slabs. Learned potentials quenched any glass and proposed the poses and paths, and r²SCAN+rVV10 refined the lowest, so it gives the structures, bond lengths and charges. The other functionals' energies are single points on those structures, with hybrids only where the slab has a gap. A lower pose or path may exist, and only a few sorts of first reaction were searched. On a layer those were up to three sorts at what is left of the surface, and one attack on the inhibitor.", "known_errors": "Such calculations failed our test of whether they predict a measured selectivity. A kinetic rule, which we fixed beforehand, turned their energies into a call of growth on one surface, on the other, or with no selectivity. It was right for 22 of 50 published cases (44%), where always saying “no selectivity” is right for 25. Of the 25 selective cases it got 6 and had 3 backwards, and it called 9 of the other 25 selective. Where all the functionals agreed it was right for 19 of 38. On 24 further cases it got 11, as does that same guess. This tests the slabs, the energies and that rule together, and says nothing of any one energy's accuracy. The simpler comparisons of rates that are given here weren't tested themselves, and neither they nor the methods' agreement should be read as a forecast of whether or where a film grows. Each surface is one small, ideal patch, which is taken to stay as it is. A rate is that of the most reactive site that was found, however scarce, so a face with few such sites can seem as reactive as one with many. Steps, grain boundaries, dirt, later reactions, the precursor's decomposition in the gas and the growth of nuclei are left out, so a ratio of first steps' rates isn't a film's selectivity. This method's transition states missed our check against measurements: r²SCAN+rVV10 put 18 of 19, mostly of small molecules on silicon and metals, lower against the gas than experiments do, and was off by 0.38 eV on average (76% of their mean size, or 3.7 decades in a rate at 250 °C), and rev-vdW-DF2 by 0.30 eV (59%). A second check judged r²SCAN+rVV10's mean errors by pass marks that we fixed beforehand. Its measurements are mostly of small molecules, and its desorptions mostly of weakly bound ones, near 200 K. The 55 free-energy barriers to desorption from metals were 22% off, mostly too high, which passes, but is no better than guessing one value for all (rev-vdW-DF2 was 30% off, mostly too low, and misses). Without Au and Ag r²SCAN+rVV10's error is 32%, which would miss. The 31 on bare oxides and graphite were 18% off, which passes (rev-vdW-DF2 was 29% off, and misses). The 20 prefactors of desorption were 1.5 decades off, mostly too high, which only just passes, but is no better than guessing one value for all. The 16 free-energy barriers to a first reaction on metals were 26% off, mostly too low, which misses (rev-vdW-DF2 was 26% off, mostly too low, and misses). The 14 free-energy barriers to a layer's decomposition on metals were 51% off, mostly too high, which misses, and is no better than guessing one value for all (rev-vdW-DF2 was 50% off, and misses). The worst was four times too high, in a perfect layer that left its fragments no free site, and 3 more layers gave no value. The 10 chances that a precursor reacts at a collision were 4.2 decades off, too high in 8, which misses, and is no better than guessing one value for all (rev-vdW-DF2 was 4.0 decades off, too high in 8, and misses). About half of those references are our estimates from the dose that saturates a face, whereas the calculation is for its best site. The 12 chances that H₂ or CH₄ reacts at a collision with a metal were 1.6 decades off, too high in 12, which passes (rev-vdW-DF2 was 1.0 decades off, too high in 10, and passes). The 43 full layers' densities were 27% off, which misses. On metals the outcome was right for 42 of 43 molecules that react on heating, and 18 of 27 that leave whole, which misses. Another 5 of its slowest cases hadn't ended. No rate was checked for a precursor of Mo, Ru or Hf, on a native oxide, or for any precursor on a layer. The SiO₂ slab isn't in its lowest form. The values here count from the slab as it was prepared, unless they say otherwise.", "definitions": "Energies are electronic ones, in eV, with no zero-point term. A binding energy, a top and a reaction energy count from the surface and the molecule apart, and are negative where they lie lower. A reaction's top is its highest saddle, or what stands in for one, and its products may lie higher still. Its barrier is that top above the whole molecule's bound state, as it's given. No barrier was searched between that state and the gas or a path's start, so the desorption barrier is taken as the binding's size. A reaction's values are those of the site where its path was followed, and its product may lie lower at another. A table of the fastest reaction's rates takes each method's own fastest at each temperature. But on a layer each reaction's way in from the gas was followed too, and gives the top where it's the harder step. A layer's loss counts from the intact layer, with any co-reactant apart. It's that of one of the better-held molecules, so a weaker one may go sooner, and the last ones later. A method that has no value for it is given r²SCAN+rVV10's in the fates. Those and the uptakes are a freshly dosed layer's, before any co-reactant. A star marks what is bound to the surface, and ·H a molecule or ligand that has taken up a hydrogen.", "rates": {"about": "Rates are by transition-state theory, from each named method's energies on r²SCAN+rVV10's structures, with a value for each temperature. The spread is the range of the methods' logarithms. rev-vdW-DF2 and optB88-vdW are close kin, so their agreement shows little. Gases are ideal, with their translation, rigid rotation, symmetry number and spin. Calculated vibrations are r²SCAN+rVV10's harmonic ones, of the whole molecule and of the surface's light atoms that it engages. A small imaginary one counts as real, and any under 50 cm⁻¹ is raised to that. Estimated vibrations come from a rule of ours, which turns a gas's rigid motions into soft vibrations and is fitted to calculated ones, so their prefactors are only typical ones. On 919 calculated states, most of them outside that fit, it misses the free energy's thermal part by 12% on average (about 13-fold in a rate at 280 °C), and by far more with bulky ligands, so it's shifted to match a like calculated state where there is one. For a bulky precursor that is bonded or reacting on an insulator's layer, that shift instead comes from fits of ours to how tightly its structure is held, made on about 4,000 calculated states. With each face left out in turn, they miss those states' thermal part by 5% on average (about threefold in a rate at 250 °C). They're less sure in the most crowded states, and at a top that is no saddle. On a conductor's layer the same fits are used, and are less sure, since they were made on insulators. They're corrected there by half of their mean miss on the clean face, for that precursor or else for others. Every site is taken to cover 0.2 nm², to match the calculated one, to ignore its neighbours and to trap each molecule that strikes it while it's empty. Desorption follows from that by detailed balance. “At once” marks a constant over kT/h, about 10¹³ s⁻¹, where this theory fails and no spread is given. A reaction's rate is how fast an unreacted site is converted for good, if that were its only reaction. A product can fall back until its by-product leaves, or until a further step uses it up, which is assumed to take a second. Only the time that a site spends unreacted is counted, so a rate can exceed that step's. A layer's group that leaves as a molecule counts as lost only once it's in the gas. An H atom that splits off an arriving molecule on a metal is assumed not to return. The rate includes the wait for a molecule, so it can't exceed the collisions, and methods that all reach that limit may still differ on the barrier. Tunnelling, other conformers and a weakly bound molecule's free gliding are left out, so the spread isn't the whole error. These are single steps on an ideal face, and not rates of growth.", "celsius": [150, 250, 350], "pressures_Pa": {"precursor": 10, "inhibitor": 100, "co-reactant": 100}}, "surfaces": {"Mo(110)": {"is": "bare Mo(110)", "work_function_eV": {"r²SCAN+rVV10": 4.74}}, "SiO₂": {"is": "amorphous SiO₂ with 4.1 OH per nm²", "note": "This is one patch of 1.5 nm² of one glass, whose sites differ from each other and from other patches'. It has strained small rings, and hollows about 5 Å deep.", "slab's_band_edges_from_the_vacuum_eV": {"r²SCAN+rVV10": {"highest_filled": -8.15, "lowest_empty": -1.93}, "HSE06-D3(BJ)": {"highest_filled": -9.09, "lowest_empty": -1.75}}}}, "precursor_on_the_clean_surfaces": {"Mo(110)": {"cell": "1.12 nm², 64 atoms before the gas, 3×3 k-points and 510 eV", "doubts": ["Some of these results are doubtful; see the notes after them."], "whole_molecule": {"held_by": "3 bonds between its Mo and the face's Mo and 15 bonds between its C and the face's Mo", "shortest_distances_Å": {"its Mo to the face's Mo": 2.44, "its C to the face's Mo": 2.16}, "its_most_stretched_bond": "Mo–C, by 128%", "bader_charge_of_the_bound_molecule_e": -2.13, "binding_energy_eV": {"r²SCAN+rVV10": -4.48, "rev-vdW-DF2": -4.0, "optB88-vdW": -3.71, "spread": "0.77 eV (17%)"}, "vibrations": "calculated"}, "fastest_reaction_by_r²SCAN+rVV10_at_250_C": {"equation": "Mo(C₆H₆)₂ → C₁₂H₁₁Mo* + H*, by C–H scission", "doubts": ["Its top is the highest structure on the lowest way through all that DFT's search calculated, and may be no true saddle.", "Some of these results are doubtful; see the notes after them."], "sort": "scission of one of its C–H bonds", "lengths_at_its_top_Å": {"C–H, parting": 1.58}, "bader_charge_of_the_gas's_atoms_at_its_end_e": -2.71, "reaction_energy_eV": {"r²SCAN+rVV10": -4.9, "rev-vdW-DF2": -4.37, "optB88-vdW": -4.07, "spread": "0.83 eV (17%)"}, "vibrations": "calculated", "log10_prefactor_per_second_at_250_C": 13.2, "notes_on_the_results": {"doubts": ["An approximate top stands in for its transition state, so its rate is rough.", "On its path the molecule comes near its periodic image, so the values include that contact."]}}, "log10_rate_of_the_fastest_reaction_per_site_per_second": {"r²SCAN+rVV10": [4.2, 4.2, 4.1], "rev-vdW-DF2": [4.2, 4.2, 4.1], "optB88-vdW": [4.2, 4.2, 4.1], "spread": [0.0, 0.0, 0.0]}, "notes_on_the_results": {"doubts": ["The bound molecule comes within 2.0 Å of its periodic image, so its energy includes that contact.", "The bound molecule has a bond far longer than in the gas (Mo–C, by 128%), so it's only loosely called whole. Its binding, and the barriers that count from it, are those of a molecule that has already opened or partly come apart."]}}, "SiO₂": {"cell": "1.45 nm², 101 atoms before the gas, 1×1 k-points and 540 eV", "whole_molecule": {"held_by": "no bond or hydrogen bond, going by distances", "shortest_distances_Å": {"its Mo to the face's H": 2.81}, "bader_charge_of_the_bound_molecule_e": 0.11, "binding_energy_eV": {"r²SCAN+rVV10": -1.07, "rev-vdW-DF2": -0.94, "optB88-vdW": -1.21, "HSE06-D3(BJ)": -1.13, "ωB97M-V": -1.14, "spread": "0.27 eV (25%)"}, "vibrations": "calculated", "desorption": {"log10_prefactor_per_second_at_250_C": 16.7, "log10_rate_constant_per_second": {"r²SCAN+rVV10": [5.6, 7.7, 9.2], "rev-vdW-DF2": [7.2, 9.0, 10.2], "optB88-vdW": [4.0, 6.5, 8.1], "HSE06-D3(BJ)": [4.9, 7.2, 8.7], "ωB97M-V": [4.8, 7.1, 8.6], "spread": [3.2, 2.5, 2.1]}}}, "fastest_reaction_by_r²SCAN+rVV10_at_250_C": {"equation": "O–H* + Mo(C₆H₆)₂ → O–Mo(C₆H₆)(C₆H₆·H)*", "doubts": ["Some of these results are doubtful; see the notes after them."], "sort": "addition of the face's O–H to its C₆H₆ ligand and its Mo", "lengths_at_its_top_Å": {"O–H, parting": 3.29, "H–C, forming": 2.34, "Mo–O, forming": 2.79}, "bader_charge_of_the_gas's_atoms_at_its_end_e": 0.84, "reaction_energy_eV": {"r²SCAN+rVV10": -1.01, "rev-vdW-DF2": -0.96, "optB88-vdW": -1.34, "HSE06-D3(BJ)": -0.91, "ωB97M-V": -0.94, "spread": "0.43 eV (43%)"}, "vibrations": "calculated", "log10_prefactor_per_second_at_250_C": 12.3, "notes_on_the_results": {"doubts": ["By r²SCAN+rVV10 at 250 °C its product mostly falls back, so its rate rests on the assumed further step, and would be higher if that is quicker.", "Another proposed path, which might be lower, came to nothing in DFT.", "Its reaction energy is that of a lower form of the product, to which no way was calculated."]}}, "log10_rate_of_the_fastest_reaction_per_site_per_second": {"r²SCAN+rVV10": [-3.1, -5.2, -6.6], "rev-vdW-DF2": [-3.7, -5.7, -7.0], "optB88-vdW": [0.4, -2.0, -4.0], "HSE06-D3(BJ)": [-4.4, -6.2, -7.5], "ωB97M-V": [-4.0, -5.9, -7.2], "spread": [4.8, 4.2, 3.5]}, "other_reactions": [{"equation": "Mo(C₆H₆)₂ → Mo(C₆H₆)* + C₆H₆", "no_result": "DFT followed it, but its top, its product or its rate was unsound, so its values are left out. As calculated it wasn't clearly faster than those that are given, though it might be."}]}}, "inhibitor_on_the_clean_surfaces": {"Mo(110)": {"cell": "1.12 nm², 64 atoms before the gas, 3×3 k-points and 510 eV", "whole_molecule": {"held_by": "10 bonds between its C and the face's Mo and 1 bond between its N and the face's Mo", "shortest_distances_Å": {"its C to the face's Mo": 2.2, "its N to the face's Mo": 2.3}, "its_most_stretched_bond": "C–C, by 5%", "bader_charge_of_the_bound_molecule_e": -0.97, "binding_energy_eV": {"r²SCAN+rVV10": -3.47, "rev-vdW-DF2": -3.16, "optB88-vdW": -2.94, "spread": "0.53 eV (15%)"}, "vibrations": "calculated", "desorption": {"log10_prefactor_per_second_at_250_C": 19.2, "log10_rate_constant_per_second": {"r²SCAN+rVV10": [-22.3, -14.3, -9.0], "rev-vdW-DF2": [-18.6, -11.3, -6.4], "optB88-vdW": [-16.0, -9.2, -4.7], "spread": [6.3, 5.1, 4.3]}}}, "fastest_reaction_by_r²SCAN+rVV10_at_250_C": {"equation": "aniline → NHPh* + H*, by N–H scission", "doubts": ["Some of these results are doubtful; see the notes after them."], "sort": "scission of its N–H bond", "lengths_at_its_top_Å": {"N–H, parting": 1.4}, "bader_charge_of_the_gas's_atoms_at_its_end_e": -1.69, "barrier_eV": {"r²SCAN+rVV10": 0.92, "rev-vdW-DF2": 0.9, "optB88-vdW": 0.92, "spread": "0.02 eV (2%)"}, "reaction_energy_eV": {"r²SCAN+rVV10": -3.72, "rev-vdW-DF2": -3.34, "optB88-vdW": -3.16, "spread": "0.56 eV (15%)"}, "vibrations": "calculated", "log10_prefactor_per_second_at_250_C": 13.4, "notes_on_the_results": {"doubts": ["By r²SCAN+rVV10 at 250 °C its H could return within a second, so its rate holds only if that H is carried off.", "Its reaction energy is that of a lower form of the product, to which no way was calculated."]}}, "log10_rate_of_the_fastest_reaction_per_site_per_second": {"r²SCAN+rVV10": [4.4, 5.3, 5.3], "rev-vdW-DF2": [4.6, 5.3, 5.3], "optB88-vdW": [4.4, 5.3, 5.3], "spread": [0.2, 0.0, 0.0]}, "other_reactions": [{"equation": "aniline → C₆H₆N* + H*, by C–H scission", "r²SCAN+rVV10": {"reaction_energy_eV": -3.48}}]}, "SiO₂": {"cell": "1.45 nm², 101 atoms before the gas, 1×1 k-points and 540 eV", "whole_molecule": {"held_by": "1 hydrogen bond between its N and the face's H", "shortest_distances_Å": {"its N to the face's H": 1.73}, "bader_charge_of_the_bound_molecule_e": 0.11, "binding_energy_eV": {"r²SCAN+rVV10": -1.13, "rev-vdW-DF2": -1.03, "optB88-vdW": -1.3, "HSE06-D3(BJ)": -1.16, "ωB97M-V": -1.17, "spread": "0.27 eV (24%)"}, "vibrations": "calculated", "desorption": {"log10_prefactor_per_second_at_250_C": 17.4, "log10_rate_constant_per_second": {"r²SCAN+rVV10": [5.1, 7.5, 9.0], "rev-vdW-DF2": [6.3, 8.5, 9.9], "optB88-vdW": [3.1, 5.8, 7.7], "HSE06-D3(BJ)": [4.7, 7.2, 8.8], "ωB97M-V": [4.7, 7.1, 8.7], "spread": [3.2, 2.7, 2.2]}}}, "fastest_reaction_by_r²SCAN+rVV10_at_250_C": {"equation": "OH* + aniline → NHPh* + H₂O", "doubts": ["Some of these results are doubtful; see the notes after them."], "sort": "condensation of its N–H with the face's O–H group", "lengths_at_its_top_Å": {"N–H, parting": 1.34, "O–H, parting": 1.34, "Si–N, forming": 1.85, "H–O, forming": 1.18}, "barrier_eV": {"r²SCAN+rVV10": 1.66, "rev-vdW-DF2": 1.54, "optB88-vdW": 1.68, "HSE06-D3(BJ)": 1.67, "ωB97M-V": 1.8, "spread": "0.26 eV (16%)"}, "desorption_barrier_of_the_by_product_eV": {"r²SCAN+rVV10": 0.5, "rev-vdW-DF2": 0.38, "optB88-vdW": 0.46, "HSE06-D3(BJ)": 0.39, "ωB97M-V": 0.47, "spread": "0.12 eV (24%)"}, "vibrations": "calculated", "log10_prefactor_per_second_at_250_C": 11.8, "notes_on_the_results": {"doubts": ["An approximate top stands in for its transition state, so its rate is rough.", "Its top is a saddle that a separate search of ours found, and wasn't converged again here."]}}, "log10_rate_of_the_fastest_reaction_per_site_per_second": {"r²SCAN+rVV10": [-6.4, -4.9, -4.1], "rev-vdW-DF2": [-5.8, -4.7, -4.0], "optB88-vdW": [-6.5, -3.6, -3.0], "HSE06-D3(BJ)": [-6.5, -4.7, -4.0], "ωB97M-V": [-8.1, -5.9, -5.0], "spread": [2.3, 2.3, 2.0]}, "other_reactions": [{"equation": "aniline → NHPh* + H*, by N–H scission, opening one of the face's Si–O bonds", "r²SCAN+rVV10": {"reaction_energy_eV": -0.46}, "notes_on_the_results": {"doubts": ["At 250 °C its product mostly falls back."]}}]}}, "inhibitor_layers": {"Mo(110)": {"form": "a layer of C₆H₆N from aniline, held by N–Mo and C–Mo bonds (aniline → C₆H₆N* + ½ H₂)", "molecules_in_the_cell": 4, "molecules_per_nm2": 2.6, "height_Å": 2.8, "bonds_to_the_face": {"N–Mo": {"for_each_molecule": 2.2, "mean_Å": 2.29}, "C–Mo": {"for_each_molecule": 9.5, "mean_Å": 2.43}}, "share_of_the_face_hidden_from_above": 0.93, "widest_opening_from_above_Å": 1.1, "widest_opening_with_one_missing_Å": 4.7, "energy_of_adding_the_first_eV": {"r²SCAN+rVV10": -3.3, "rev-vdW-DF2": -3.06, "optB88-vdW": -2.84, "spread": "0.46 eV (14%)"}, "loss_by_H₂": {"equation": "C₆H₆N* + H₂ → aniline + H*", "doubts": ["Some of these results are doubtful; see the notes after them."], "top_eV": {"r²SCAN+rVV10": 1.12, "rev-vdW-DF2": 1.14, "optB88-vdW": 1.23, "spread": "0.11 eV (10%)"}, "note": "In r²SCAN+rVV10 its top is crossed far faster than this, and the rate is set by the escape of what leaves.", "reaction_energy_with_the_by_product_adsorbed_eV": {"r²SCAN+rVV10": -0.27, "rev-vdW-DF2": -0.11, "optB88-vdW": -0.04, "spread": "0.23 eV (85%)"}, "reaction_energy_with_the_by_product_in_the_gas_eV": {"r²SCAN+rVV10": 2.42, "rev-vdW-DF2": 2.2, "optB88-vdW": 2.02, "spread": "0.40 eV (17%)"}, "the_same_with_the_product_settled_to_a_lower_form_which_the_rates_do_not_use_eV": {"r²SCAN+rVV10": 2.03, "rev-vdW-DF2": 1.83, "optB88-vdW": 1.66, "spread": "0.37 eV (18%)"}, "vibrations": "calculated", "notes_on_the_results": {"doubts": ["A stretch of its way has no located saddle, and a higher one may lie there.", "One of its bonds parts where no saddle was located, so its saddle is that of another stage.", "The layer is crowded, in that its weakest molecule gains 0.5 eV less than a lone one in r²SCAN+rVV10. Any one molecule's loss can relieve that, so a fast loss may only thin the layer."]}}}, "SiO₂": {"form": "a layer of C₆H₆N from aniline, held by N–Si bonds, in place of some of the face's OH (aniline + OH* → C₆H₆N* + H₂O)", "molecules_in_the_cell": 5, "molecules_per_nm2": 3.4, "height_Å": 3.9, "bonds_to_the_face": {"N–Si": {"mean_Å": 1.7}}, "hydrogen_bonds": {"the face's O–H to its N": {"for_each_molecule": 0.2, "mean_Å": 1.78}, "its N–H to the face's O": {"for_each_molecule": 0.2, "mean_Å": 2.17}}, "share_of_the_face_hidden_from_above": 0.81, "widest_opening_from_above_Å": 3.2, "widest_opening_with_one_missing_Å": 4.3, "energy_of_adding_the_first_eV": {"r²SCAN+rVV10": 0.11, "rev-vdW-DF2": 0.12, "optB88-vdW": -0.07, "HSE06-D3(BJ)": -0.05, "ωB97M-V": 0.0, "spread": "0.19 eV (173%)"}, "notes_on_the_results": {"doubts": ["By r²SCAN+rVV10 this form wouldn't be taken up in 100 s at 100 Pa and then stay for a second, between 100 and 300 °C, so the layer may not form.", "At 200 °C, with the inhibitor at 100 Pa and what it gives off at 0.1 Pa, this layer's free energy is about 0.4 eV a cell above that of a layer of 1 molecule, by r²SCAN+rVV10 and a lone molecule's thermal terms. So it would fill only with more of the inhibitor, or less of that gas."]}}}, "precursor_on_a_full_layer": {"Mo(110)": {"cell": "1.54 nm², with 140 atoms in the slab and its layer, 2×2 k-points and a cutoff of 510 eV", "not_searched": ["No attack on the inhibitor was searched, since none of the usual sorts suits it and this precursor."], "whole_molecule": {"held_by": "no bond or hydrogen bond, going by distances", "shortest_distances_Å": {"its C to an inhibitor's H": 2.69}, "height_of_its_Mo_above_the_undisturbed_layer's_highest_heavy_atom_Å": 4.6, "bader_charge_of_the_bound_molecule_e": 0.02, "binding_energy_eV": {"r²SCAN+rVV10": -0.65, "rev-vdW-DF2": -0.54, "optB88-vdW": -0.71, "spread": "0.17 eV (26%)"}, "vibrations": "estimated", "desorption": {"log10_prefactor_per_second_at_250_C": 16.4, "log10_rate_constant_per_second": {"r²SCAN+rVV10": [10.0, 11.3, 12.1], "rev-vdW-DF2": [11.3, 12.3, 12.9], "optB88-vdW": [9.3, 10.7, 11.6], "spread": [2.0, 1.6, 1.3]}}}, "fastest_reaction_by_r²SCAN+rVV10_at_250_C": {"equation": "Mo(C₆H₆)₂ → C₁₂H₁₁Mo* + H*, by C–H scission", "doubts": ["Some of these results are doubtful; see the notes after them."], "sort": "scission of one of its C–H bonds", "lengths_at_its_top_Å": {"C–H, parting": 1.35}, "barrier_eV": {"r²SCAN+rVV10": 2.12, "rev-vdW-DF2": 2.04, "optB88-vdW": 1.79, "spread": "0.33 eV (16%)"}, "top_eV": {"r²SCAN+rVV10": 1.47, "rev-vdW-DF2": 1.5, "optB88-vdW": 1.08, "spread": "0.42 eV (29%)"}, "reaction_energy_eV": {"r²SCAN+rVV10": 1.11, "rev-vdW-DF2": 1.19, "optB88-vdW": 0.85, "spread": "0.34 eV (31%)"}, "vibrations": "estimated", "log10_prefactor_per_second_at_250_C": 11.3, "notes_on_the_results": {"doubts": ["By r²SCAN+rVV10 at 250 °C its H could return within a second, so its rate holds only if that H is carried off.", "Its saddle wasn't followed down to the reactants and the products.", "The search moved inhibitors by up to 4.3 Å across the face, and the energies include that. No barrier to those moves was calculated, so the layer may block more than this shows."]}}, "log10_rate_of_the_fastest_reaction_per_site_per_second": {"r²SCAN+rVV10": [-16.7, -13.8, -11.8], "rev-vdW-DF2": [-17.1, -14.1, -12.0], "optB88-vdW": [-12.1, -10.1, -8.7], "spread": [5.0, 4.0, 3.3]}}, "SiO₂": "It wasn't calculated, since this layer isn't shown to stay at any of these temperatures, by any of the methods."}, "precursor_on_a_layer_with_one_molecule_missing": {"Mo(110)": {"cell": "1.54 nm², with 127 atoms in the slab and its layer, 2×2 k-points and a cutoff of 510 eV", "not_searched": ["No further reaction was searched, since in the learned potential the precursor reacts freely with the face itself."], "whole_molecule": {"held_by": "bonding of its C to the face's Mo", "shortest_distances_Å": {"its C to the face's Mo": 2.28}, "height_of_its_Mo_above_the_undisturbed_layer's_highest_heavy_atom_Å": 1.8, "bader_charge_of_the_bound_molecule_e": -0.85, "binding_energy_eV": {"r²SCAN+rVV10": -1.59, "rev-vdW-DF2": -1.29, "optB88-vdW": -1.17, "spread": "0.42 eV (26%)"}, "vibrations": "estimated", "desorption": {"log10_prefactor_per_second_at_250_C": 18.3, "log10_rate_constant_per_second": {"r²SCAN+rVV10": [-0.7, 2.9, 5.4], "rev-vdW-DF2": [2.9, 5.8, 7.8], "optB88-vdW": [4.3, 7.0, 8.8], "spread": [5.0, 4.1, 3.4]}}}, "fastest_reaction_by_r²SCAN+rVV10_at_250_C": {"equation": "Mo(C₆H₆)₂ → C₁₂H₁₁Mo* + H*, by C–H scission", "sort": "scission of one of its C–H bonds", "lengths_at_its_top_Å": {"C–H, parting": 1.47}, "barrier_eV": {"r²SCAN+rVV10": 0.53, "rev-vdW-DF2": 0.41, "optB88-vdW": 0.27, "spread": "0.26 eV (49%)"}, "top_eV": {"r²SCAN+rVV10": -1.05, "rev-vdW-DF2": -0.88, "optB88-vdW": -0.9, "spread": "0.17 eV (16%)"}, "vibrations": "estimated", "log10_prefactor_per_second_at_250_C": 13.3}, "log10_rate_of_the_fastest_reaction_per_site_per_second": {"r²SCAN+rVV10": [4.2, 4.2, 4.1], "rev-vdW-DF2": [4.2, 4.2, 4.1], "optB88-vdW": [4.2, 4.2, 4.1], "spread": [0.0, 0.0, 0.0]}}, "SiO₂": "It wasn't calculated, since this layer isn't shown to stay at any of these temperatures, by any of the methods."}, "comparison": {"about": "These are calculated steps on ideal slabs, and no forecast of whether or where a film grows, even where the methods agree. A rule that we built on such steps called 22 of 50 published cases of selective deposition rightly (44%), where always saying “no selectivity” gets 25. What follows comes from the same states as the rates above. The precursor's uptake is how often an empty site gains it for at least a second. Where the bound molecule stays that long, every collision is assumed to count, less any that a calculated saddle before that state turns back. Otherwise it's the collisions times the chance of its likeliest reaction that leaves its central atom there. It has a range where a product can fall back or carry that atom off, or where the whole molecule, if it ignored its neighbours, would fill most sites but leaves within a second, as the further step that uses that state up takes a second or no time. Where r²SCAN+rVV10 has a by-product leave within that second, its calculated exit is the further step, and gives no range. By our own criterion the inhibitor stays where a lone molecule takes the layer's form within 100 s at 100 Pa, and then can't return to the gas within a second. A form that loses an H to a metal, or an acidic one to a bare metallic nitride's N or a metal's adsorbed O (whose hop to the metal is assumed), stays instead unless it's over 0.2 eV uphill in free energy, with that H adsorbed or gone as H₂ at 0.1 Pa, and always where we lack the H's energy. The layer is then taken to be complete, unless heat removes one of its molecules, or takes one over the top of a scission on a metal (other than a β hydrogen's), within a second, which may only thin it, and the precursor then has no rate. Nor has it where a form that wouldn't last crosses such a top, or loses one of two fragments other than H, sooner than it returns to the gas. Otherwise, where no form stays the surface is taken to be clean, though a few molecules may still break there, and where only another form does, whose layer wasn't calculated, the precursor has no rate. A layer is full by our own cut-off on what a further molecule gains, and a missing molecule's site is as it was before the inhibitor came. Further bonds, cross-links and reactions of a molecule's leftover ligands are left out, and only a few sorts of loss were searched. A form that has given off a by-product is assumed not to return, though on a hydroxylated oxide it might, by taking a neighbouring OH's proton.", "the_inhibitor's_fate": {"Mo(110)": {"note": "These leave out its decomposition, which has no calculated rate.", "r²SCAN+rVV10": ["stays unless it decomposes", "stays unless it decomposes", "stays unless it decomposes"], "rev-vdW-DF2": ["stays unless it decomposes", "stays unless it decomposes", "stays unless it decomposes"], "optB88-vdW": ["stays unless it decomposes", "stays unless it decomposes", "stays unless it decomposes"]}, "SiO₂": {"r²SCAN+rVV10": ["reacts too slowly to stay", "reacts too slowly to stay", "reacts too slowly to stay"], "rev-vdW-DF2": ["reacts too slowly to stay", "reacts too slowly to stay", "reacts too slowly to stay"], "optB88-vdW": ["reacts too slowly to stay", "reacts too slowly to stay", "reacts too slowly to stay"], "HSE06-D3(BJ)": ["reacts too slowly to stay", "reacts too slowly to stay", "reacts too slowly to stay"], "ωB97M-V": ["reacts too slowly to stay", "reacts too slowly to stay", "reacts too slowly to stay"]}}, "log10_of_the_precursor's_uptake_on_Mo(110)_over_that_on_SiO₂": {"without the inhibitor": {"r²SCAN+rVV10": ["4.4 to 7.3", "4.4 to 9.4", "4.4 to 10.7"], "rev-vdW-DF2": ["4.5 to 7.9", "4.5 to 9.8", "4.4 to 11.1"], "optB88-vdW": ["0.0 to 3.4", "0.5 to 6.2", "1.0 to 8.1"], "spread": [4.5, 4.0, 3.4]}}, "at_250_C": {"the inhibitor": "By r²SCAN+rVV10, on Mo(110) the inhibitor stays unless it decomposes, and on SiO₂ it reacts too slowly to stay. On Mo(110) no rate is given for the layer's loss by heat. On SiO₂ the inhibitor would react in about 10^4.9 s, so a longer dose or a slightly lower barrier would leave some of it. On SiO₂ the inhibitor's own barrier is rough, as its top is no saddle. The film's own surface is like Mo(110), so in this model further doses of the inhibitor would fare on the film as they do there.", "without the inhibitor": "By r²SCAN+rVV10, on Mo(110) the precursor binds by 4.5 eV and stays, and is assumed to be taken up at every collision, which is an upper limit, as any barrier on its way in is left out. On Mo(110) its bound state already has a bond far longer than in the gas, and so is partly reacted. On SiO₂ the precursor is taken up by reacting (O–H* + Mo(C₆H₆)₂ → O–Mo(C₆H₆)(C₆H₆·H)*), at about 10^-5 s⁻¹, or at about 10^0 s⁻¹ if that product, which can fall back, is used up at once. On SiO₂ that reaction may have an easier way than the one that is given, so the rate may be too low. Its calculated uptake is at least tenfold faster on Mo(110) by r²SCAN+rVV10 and rev-vdW-DF2, but left undecided between the two by optB88-vdW."}}}